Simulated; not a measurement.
{"material": "amorphous Ta₆₅La₁₇Hf₁₀Bi₈ oxide", "family": "optical oxide films and glasses", "design": {"base": "Ta", "second": "Hf", "second_percent": 10, "third": "La", "third_percent": 17, "fourth": "Bi", "fourth_percent": 8}, "nominal_atomic_percent": {"Bi": 2.5, "Hf": 3.12, "La": 5.31, "O": 68.75, "Ta": 20.31}, "method": "One cell of this glass, which learned potentials quenched from the melt and DFT then relaxed. One cell's values scatter about the glass's. Springs kept the hot anions from pairing. So fast a quench leaves more disorder than a real glass has, and the composition may really crystallise or unmix. VASP then calculated the cells in r²SCAN+rVV10 at one k-point, without spin. A cell counts as relaxed if no force is over 0.15 eV/Å. A learned potential proposes how the ions follow a strain or a field, and directions in which it slides are pinned. That can leave one cell's modulus a fifth too high. The moduli are Voigt's averages, an upper bound. Neighbours are counted within 1.32 times the cation's usual distance to its three nearest anions, and their means are over the cations. The mean bond length averages each kind of bond's median. The formation energy is from the elements' crystals and molecules, whose runs had their own cutoff and k-meshes, with no correction. The electrons' responses are plain r²SCAN's. The spectrum is of independent electrons on a finer mesh, with the empty bands raised by HSE06's shift. Tauc's line is fitted where α is 30,000 to 200,000 per cm, and no gap is given where it ends well below the cells' lowest transitions. The index is at 633 nm, from ε∞ in a finite field, with that spectrum's dispersion.", "check_against_measurements": {"summary": "Against measurements on dense films and bulk glasses of oxides and oxynitrides, this method's mean error, and its root-mean-square error in a change, were: density 1% low and 5% (45 cases); Young's modulus 18% low and 21% (29 cases); index 1% high and 3% (34 cases); dielectric constant κ 3% low and 37% (76 cases); Tauc gap 13% low and 23% (31 cases, and 1 with no value). Over amorphous materials of all sorts, they were 1% high and 2% for 50 bond lengths, and 1% high and 13% for 53 coordination numbers. No formation energy or thermal conductivity was compared.", "properties": {"density": {"bar": "met", "least_change_taken_as_resolved": "12%"}, "Young's modulus": {"bar": "missed, with an error in a change of 21% (23% among films), against a bar of 11% and 64% for predicting no change", "least_change_taken_as_resolved": "26%"}, "refractive index": {"bar": "missed, with an error in a change of 4.1% among films, against a bar of 3.5% and 19% for predicting no change", "least_change_taken_as_resolved": "7%"}, "dielectric constant κ": {"bar": "missed, with an error in a change of 37% (45% among films), against a bar of 15% and 90% for predicting no change", "least_change_taken_as_resolved": "57%"}, "Tauc gap": {"bar": "missed, with an error in a change of 23%, against a bar of 9% and 39% for predicting no change", "least_change_taken_as_resolved": "26%"}, "mean bond length": {"bar": "missed, with an error in a change of 2.7% among films, against a bar of 2% and 22% for predicting no change", "least_change_taken_as_resolved": "4%"}, "mean coordination number": {"bar": "missed, with an error in a change of 13% (15% among films), against a bar of 10% and 69% for predicting no change", "least_change_taken_as_resolved": "17%"}}}, "atoms_in_the_cell": {"Bi": 3, "Hf": 3, "La": 5, "O": 68, "Ta": 20}, "density_g_per_cm3": 8.087, "youngs_modulus_gpa": 77.275, "mean_coordination": 6.194, "mean_bond_length_angstrom": 2.139, "formation_energy_ev_per_atom": -3.111, "static_dielectric_constant": 22.106, "refractive_index": 2.155, "tauc_gap_ev": 4.428, "bulk_modulus_gpa": 71.761, "shear_modulus_gpa": 29.259, "electronic_dielectric_constant": 4.455, "hse06_gap_between_levels_at_gamma_ev": 4.414, "failures": [], "structure_from_the_learned_potential": {"cubic_cell_side_angstrom": 11.115, "positions_angstrom": {"Bi": [[9.09, 5.053, 2.964], [0.277, 0.468, 2.999], [7.573, 10.639, 10.571]], "Hf": [[1.23, 3.062, 4.824], [6.887, 4.327, 10.736], [9.8, 9.357, 7.236]], "La": [[6.239, 4.166, 6.572], [1.865, 8.343, 1.336], [2.942, 8.871, 5.556], [1.48, 4.072, 1.162], [4.219, 6.524, 9.267]], "O": [[4.096, 4.701, 7.683], [5.325, 8.553, 5.29], [2.425, 10.062, 9.961], [8.498, 1.06, 5.102], [1.098, 2.681, 6.965], [5.473, 8.566, 9.143], [3.537, 6.59, 5.213], [9.615, 7.843, 5.771], [3.895, 8.618, 2.913], [5.387, 3.184, 10.301], [7.267, 0.458, 8.614], [1.307, 9.369, 3.586], [1.08, 10.717, 1.023], [6.545, 1.796, 3.31], [3.086, 2.359, 5.272], [10.926, 4.596, 5.081], [9.554, 5.529, 7.288], [7.43, 4.181, 4.389], [6.284, 8.505, 1.965], [1.109, 1.224, 8.895], [1.52, 5.19, 7.148], [2.266, 4.042, 9.781], [10.198, 3.892, 1.534], [5.916, 1.622, 6.233], [4.8, 0.128, 1.791], [0.349, 10.049, 8.262], [8.49, 6.589, 1.538], [8.856, 8.711, 0.459], [3.222, 6.29, 2.025], [7.801, 10.5, 1.791], [6.782, 10.194, 4.046], [5.49, 5.721, 2.86], [4.623, 10.571, 7.31], [9.296, 1.525, 2.34], [7.104, 6.838, 6.755], [4.758, 3.024, 1.785], [0.291, 2.124, 0.163], [5.706, 6.009, 0.137], [3.649, 2.055, 7.878], [0.381, 6.232, 1.03], [9.715, 0.441, 7.339], [2.097, 6.989, 9.943], [0.021, 9.938, 5.757], [4.006, 8.088, 0.245], [4.09, 10.922, 4.571], [8.702, 8.265, 8.593], [2.273, 0.03, 6.546], [0.202, 7.569, 7.736], [4.928, 0.147, 10.173], [6.908, 1.446, 0.457], [9.275, 6.075, 10.025], [3.001, 8.505, 8.027], [9.403, 0.577, 10.735], [8.588, 3.334, 10.411], [6.885, 5.347, 8.919], [7.977, 2.89, 7.329], [0.079, 8.418, 10.612], [7.775, 7.638, 3.914], [1.222, 2.338, 2.889], [0.232, 1.328, 5.141], [7.381, 4.122, 1.68], [2.989, 1.674, 0.095], [7.886, 9.812, 6.476], [4.802, 4.058, 4.538], [2.109, 4.551, 3.619], [9.336, 9.936, 3.643], [10.295, 7.967, 2.558], [0.859, 7.209, 5.019]], "Ta": [[7.111, 8.348, 5.535], [1.269, 8.423, 9.048], [4.272, 9.915, 8.994], [6.106, 3.668, 3.098], [7.963, 0.579, 3.427], [9.98, 7.081, 0.317], [5.048, 10.078, 3.188], [0.571, 0.708, 7.052], [0.086, 5.991, 6.318], [8.345, 6.468, 8.316], [8.312, 8.705, 2.311], [2.55, 3.64, 8.047], [5.016, 7.149, 1.483], [9.518, 2.242, 0.483], [7.821, 1.115, 6.999], [5.048, 1.664, 0.389], [4.051, 1.093, 6.253], [10.791, 8.653, 4.332], [3.7, 5.499, 3.813], [1.565, 0.685, 10.642]]}}, "structure_relaxed_by_dft": {"cubic_cell_side_angstrom": 11.046, "positions_angstrom": {"Bi": [[9.103, 5.015, 2.98], [0.307, 0.445, 2.942], [7.552, 10.507, 10.519]], "Hf": [[1.27, 3.051, 4.772], [6.992, 4.416, 10.555], [9.705, 9.372, 7.271]], "La": [[6.174, 4.161, 6.45], [1.77, 8.241, 1.33], [2.911, 8.812, 5.55], [1.459, 4.011, 1.098], [4.101, 6.321, 9.188]], "O": [[4.013, 4.56, 7.569], [5.258, 8.505, 5.181], [2.431, 9.986, 9.846], [8.488, 1.083, 5.101], [1.045, 2.686, 6.894], [5.548, 8.332, 8.997], [3.491, 6.533, 5.175], [9.435, 7.919, 5.788], [3.834, 8.554, 2.825], [5.489, 3.176, 10.21], [7.279, 0.544, 8.636], [1.315, 9.313, 3.632], [1.164, 10.582, 1.013], [6.515, 1.848, 3.309], [3.102, 2.383, 5.348], [10.856, 4.537, 5.118], [9.434, 5.568, 7.343], [7.415, 4.233, 4.279], [6.234, 8.487, 1.975], [1.229, 1.327, 8.805], [1.476, 5.146, 7.262], [2.348, 4.045, 9.767], [10.114, 3.796, 1.481], [5.904, 1.566, 6.208], [4.839, 0.159, 1.79], [0.321, 10.057, 8.322], [8.425, 6.597, 1.599], [8.78, 8.67, 0.473], [3.195, 6.25, 1.891], [7.752, 10.444, 1.822], [6.753, 10.135, 4.082], [5.457, 5.73, 2.764], [4.621, 10.429, 7.33], [9.25, 1.518, 2.361], [6.996, 6.873, 6.65], [4.738, 3.002, 1.712], [0.288, 2.035, 0.175], [5.692, 6.012, 0.072], [3.689, 1.939, 7.913], [0.226, 6.134, 0.955], [9.676, 0.508, 7.329], [2.034, 6.962, 9.987], [0.035, 9.899, 5.811], [4.018, 8.15, 0.117], [4.074, 10.857, 4.552], [8.647, 8.255, 8.651], [2.285, 11.037, 6.531], [0.19, 7.584, 7.682], [5.001, 0.039, 10.148], [6.989, 1.437, 0.47], [8.768, 5.946, 10.056], [3.008, 8.343, 8.001], [9.435, 0.465, 10.694], [8.568, 3.236, 10.224], [6.659, 5.312, 8.696], [7.917, 2.955, 7.245], [11.032, 8.34, 10.509], [7.733, 7.584, 3.907], [1.297, 2.309, 2.858], [0.293, 1.296, 5.077], [7.37, 4.125, 1.568], [3.041, 1.616, 0.059], [7.78, 9.855, 6.535], [4.757, 4.049, 4.412], [2.062, 4.568, 3.553], [9.283, 9.89, 3.674], [10.278, 7.948, 2.586], [0.791, 7.141, 5.071]], "Ta": [[7.06, 8.43, 5.468], [1.266, 8.398, 9.019], [4.328, 9.69, 9.002], [6.075, 3.697, 2.963], [7.918, 0.613, 3.43], [9.787, 7.012, 0.227], [5.026, 9.993, 3.144], [0.574, 0.711, 7.0], [0.072, 5.914, 6.393], [8.113, 6.521, 8.215], [8.281, 8.65, 2.347], [2.522, 3.465, 8.041], [4.966, 7.164, 1.386], [9.389, 2.169, 0.459], [7.772, 1.155, 6.983], [5.109, 1.663, 0.308], [4.046, 1.015, 6.248], [10.716, 8.609, 4.377], [3.67, 5.5, 3.725], [1.582, 0.663, 10.561]]}}, "run_times": ["melt and quench on the learned potential PET-MAD-S 1.6 (with VASP's single points, to correct its pressure), 6 runs (99 to 100 atoms): 9,564 to 16,061 s each on 4 vCPUs (AMD EPYC).", "r²SCAN+rVV10 relaxation in VASP, 6 runs (99 to 100 atoms): 1,614 to 3,533 s each on 16 vCPUs (AMD EPYC, Intel Xeon).", "r²SCAN response to a field in VASP, 4 runs (99 to 100 atoms): 1,504 to 2,769 s each on 16 vCPUs (AMD EPYC, Intel Xeon).", "r²SCAN+rVV10 force constants in VASP, 4 runs (99 to 100 atoms): 811 to 1,257 s each on 16 vCPUs (AMD EPYC, Intel Xeon).", "r²SCAN+rVV10 elastic constants in VASP, 6 runs (99 to 100 atoms): 1,318 to 2,167 s each on 16 vCPUs (AMD EPYC, Intel Xeon).", "HSE06 levels in VASP, 4 runs (99 to 100 atoms): 358 to 602 s each on 16 vCPUs (AMD EPYC, Intel Xeon).", "r²SCAN optical spectrum in VASP, 4 runs (99 to 100 atoms): 906 to 1,251 s each on 16 vCPUs (AMD EPYC)."]}